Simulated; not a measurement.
{"formula": "Mg3Rh4Ge", "space_group": "P4/mmm", "property": "orbital make-up of the electronic states", "method": {"name": "r²SCAN, with Löwdin's projections of the states", "program": "our DFT code", "known_error": "In our tests on 61 crystals, our DFT code and VASP agreed within 0.05 eV on a centre and 1 point on a share nine times in ten, but another choice of orbitals often changes a share by 10 to 60% of itself, and typically moves a centre by 0.1 eV, or by 0.3 for an early metal's d and 0.7 for a metal's p."}, "notes": ["Our DFT code projects the states on free atoms' orbitals, made orthogonal by Löwdin's method, and our own script averages over energy, so counts and shares are approximate.", "A shell's centre is the mean energy of the middle 80% of its filled states, over all its element's atoms, and its marks are the means around their 10% and 90% points. Its count includes its share of the bonds, so a formally empty shell has one too.", "Energies are from the Fermi level, and states are counted down to −12 eV, or −17 for Ge 4s and Ge 4p. A shell may have gaps between its marks, so its centre is a mean and needn't be a level. Weight in a distant band can pull a mark far out, and the centre too.", "Densities of states are of both spins, and are converged to about 5%, except beside narrow peaks and in dips. Those at the Fermi level are averaged over about 0.1 eV, so beside a steep edge they take in its tail.", "The rest of the states lies in shells that aren't named, such as most elements' outer s, or in no orbital, as between the atoms. Most metals' empty p shells aren't projected on, so their neighbours' counts and shares take in part of that weight."], "values": {"filled_shells": {"Rh 4d": {"electrons_per_atom": 8.7, "centre_eV": -2.2, "lower_mark_eV": -4.1, "upper_mark_eV": -0.9}, "Ge 4s": {"electrons_per_atom": 1.4, "centre_eV": -9.47, "lower_mark_eV": -10.3, "upper_mark_eV": -4.1}, "Ge 4p": {"electrons_per_atom": 2.9, "centre_eV": -4.16, "lower_mark_eV": -5.8, "upper_mark_eV": -1.2}}, "states_at_the_fermi_level_per_eV_per_atom": 0.31, "mean_states_per_eV_per_atom_in_ranges_from_the_fermi_level": {"−1.5 to 0 eV": 1.08, "−0.3 to 0 eV": 0.35, "0 to 0.3 eV": 0.28, "0 to 1.5 eV": 0.26}, "shares_at_the_fermi_level_percent": {"Rh 4d": 65, "Ge 4p": 9, "Ge 4s": 1, "the rest": 25}, "states_at_the_fermi_level_per_eV_per_atom_of_its_element": {"Rh 4d": 0.4, "Ge 4s": 0.035, "Ge 4p": 0.21}}, "structure": {"cell": {"a": 4.308, "c": 6.139}, "sites": [["Mg", "1a", 0, 0, 0], ["Mg", "1b", 0, 0, 0.5], ["Mg", "1c", 0.5, 0.5, 0], ["Rh", "4i", 0, 0.5, 0.2616], ["Ge", "1d", 0.5, 0.5, 0.5]], "relaxed_in": "r²SCAN", "starting_structure": "a calculated one from the Open Quantum Materials Database"}, "ground_state": {"method": "r²SCAN", "program": "our DFT code", "energy_above_hull_meV_per_atom": 0, "magnetic_order": "none"}, "notes_on_the_results": {"notes": ["Within 1.5 eV of the Fermi level the density of states, per eV and atom and averaged over about 0.1 eV, is highest (1.91) at −1.35 eV. It stays above half of that from −2.28 to −0.68 eV, which reaches beyond those 1.5 eV. Within 1.5 eV of the Fermi level it is lowest (0.14) at +0.60 eV."]}, "run_times": {"this_property": ["Our DFT code, r²SCAN single point with density of states (8 atoms, 384 k-points, 2,475-point k-mesh for the density of states): 43 s on 4 vCPUs (AMD EPYC)."]}}